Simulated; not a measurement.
{"formula": "Mn3TeO8", "space_group": "Cmc2_1", "property": "relaxed structure and formation energy", "method": {"name": "r²SCAN+U (U = 1.7 eV on Mn)", "program": "dft", "known_error": "On oxides and halides with a U in our tests, it missed measured formation enthalpies by 0.03 eV per atom and volumes by 1% on average. Its competing phases and elements may have used any of our builds. Put on one zero, their energies agreed within 0.13 meV per atom in nine of ten, but about one magnetic run in fifty ended in another state."}, "notes": ["A learned potential took the relaxation's first steps, and DFT finished it. No distortion of lower symmetry was looked for, except any that an order of spins or orbitals brings, so the crystal may be unstable against one.", "The values with spin–orbit coupling rest on a further run, with no atom moved and the spins started along c. All the others leave it out.", "The hull is built from a list of measured and predicted phases of these elements, in the same method. Most of those were relaxed by a learned potential and then loosely by DFT, which in a few left the potential's cell as it was.", "The energies of the metals with a U, and of O₂, F₂ and Cl₂, each have a shift that is fitted to measured formation enthalpies.", "A label such as Mn1 counts that element's sites, in the structure's order.", "The formation energy is relative to Mn's fitted energy, trigonal Te and O₂'s fitted energy.", "Its gap is called direct or indirect in the zone of the magnetic cell, which is twice as large as the crystal's primitive cell and folds its bands.", "In our tests on oxides, the gap in r²SCAN with a U missed measured ones by 0.5 eV on average, and was about as often too wide as too narrow.", "r²SCAN+U can choose the wrong magnetic order, or give one to a crystal that really has none.", "With a U, an order of the d orbitals can distort a crystal far more than it really does."], "caution": "Some of these results are doubtful; see the notes after them.", "values": {"formation_energy_eV_per_atom": -1.64, "energy_above_hull_meV_per_atom": 67, "band_gap_eV": 1.41, "gap_is_direct": true, "least_direct_gap_eV": 1.41, "density_g_per_cm3": 5.05, "volume_Å3_per_atom": 11.51, "magnetic_order": "antiferromagnetic", "kind_of_order_is_decided_in_this_method": true, "net_moment_μB_per_formula_unit": 0.0, "formation_energy_with_spin_orbit_eV_per_atom": -1.634, "band_gap_with_spin_orbit_eV": 1.4, "dimensions_of_bonding": 3, "is_polar": true, "nearest_neighbours_Å": {"Mn–O": 1.88, "Te–O": 1.91}, "neighbours": {"Mn1": "6 O (2 at 1.88, 2 at 1.90 and 2 at 1.96 Å) [MnO₆ octahedron, angles 82 to 97°]", "Mn2": "6 O at 1.89 to 2.27 Å [MnO₆ octahedron, uneven bonds, angles 76 to 103°]", "Te": "6 O at 1.91 to 1.98 Å [TeO₆ octahedron, angles 79 to 95°]", "O1 and O3": "3 Mn at 1.89 to 1.90 Å", "O2, O4 and O6": "1 Te at 1.91 to 1.98 Å and 2 Mn at 1.96 to 2.18 Å", "O5": "2 Mn at 1.88 and 2.27 Å and 1 Te at 1.95 Å"}, "shortest_distances_of_other_pairs_Å": {"Mn–Mn": 2.85}, "lowest_mixture_of_other_formulas": [{"formula": "Mn2TeO6", "space_group": "P312", "share_of_atoms": 0.75, "formation_energy_eV_per_atom": -1.665, "structure_is_from": "our own calculations"}, {"formula": "MnO2", "space_group": "P4_2/mnm", "share_of_atoms": 0.25, "formation_energy_eV_per_atom": -1.836, "structure_is_from": "the Materials Project"}], "energy_above_that_mixture_meV_per_atom": 67}, "structure": {"cell": {"a": 5.747, "b": 10.486, "c": 9.171}, "sites": [["Mn", "4a", 0, 0.1738, 0], ["Mn", "8b", 0.2478, 0.4219, 0.0044], ["Te", "4a", 0, 0.3168, 0.7262], ["O", "4a", 0, 0.0084, 0.9158], ["O", "4a", 0, 0.1616, 0.6133], ["O", "4a", 0, 0.3336, 0.0969], ["O", "4a", 0, 0.4654, 0.8603], ["O", "8b", 0.2161, 0.2423, 0.8668], ["O", "8b", 0.2441, 0.3952, 0.6174]], "relaxed_in": "r²SCAN+U (U = 1.7 eV on Mn)", "before_relaxation": {"source": "a calculated one from the Alexandria database", "space_group": "P6_3mc", "cell": {"a": 6.002, "c": 9.306}, "sites": [["Mn", "6c", 0.1678, 0.8322, 0], ["Te", "2b", "1/3", "2/3", 0.2769], ["O", "2a", 0, 0, 0.0881], ["O", "2b", "1/3", "2/3", 0.9063], ["O", "6c", 0.1743, 0.8257, 0.3887], ["O", "6c", 0.4793, 0.5207, 0.1402]]}}, "notes_on_the_results": {"notes": ["The crystal's relaxation began in space group P6_3mc with 24 atoms in the primitive cell, and didn't keep that symmetry.", "Through its 6 O, each Mn shares edges with 4 Mn and 1 Te, and corners with 2 Te. Through its 6 O, Te shares edges with 3 Mn, and corners with 6 Mn.", "Another structure of this formula, one from OQMD in space group P1, lies 38 meV per atom below the crystal. That structure has a formation energy of −1.678 eV per atom and 10.4 Å³ per atom, and is listed with 12 atoms in its primitive cell. On its own mesh of k-points, that structure's gap is 0.2 eV in r²SCAN+U (a full calculation may find another magnetic order, and a gap that differs by about 1 eV).", "Occupations of the d shells' natural orbitals, out of 1 for each spin, with U = 1.7 eV on Mn: Mn2, majority 1.00, 0.99 × 2, 0.98, 0.46 and minority 0.25, 0.14, 0.09, 0.07, 0.06; Mn1, majority 0.99 × 3, 0.51, 0.50 and minority 0.32, 0.31, 0.13, 0.11 × 2.", "The electrons with a U may settle in several states, and this is the lowest that a search found in this cell. The orbitals with a U have less symmetry than the starting structure, and the atoms were free to follow."]}, "run_times": {"relaxation_and_ground_state": ["The learned potential PET-OMat, first guess at the structure, which DFT may not use (24 atoms): 9 s on 4 vCPUs (AMD EPYC).", "r²SCAN+U single point, 10 runs (24 atoms, 48 k-points, spin-polarised): from 16 s to 85 s on 4 vCPUs (AMD EPYC), summing to 7.1 min.", "r²SCAN+U single point, 41 runs (spin-polarised): from 10 s (24 atoms, 48 k-points, light settings) to 65 s (24 atoms, 360 k-points) on 16 vCPUs, summing to 16 min.", "r²SCAN+U search for the lowest filling of the orbitals, 3 runs (spin-polarised, light settings): from 26 s (24 atoms, 18 k-points) to 75 s (48 atoms, 6 k-points) on 4 vCPUs (AMD EPYC), summing to 2.5 min.", "r²SCAN+U relaxation, 10 runs (spin-polarised): from 36 s (24 atoms, 48 k-points, 6 steps) to 2.0 min (24 atoms, 196 k-points, 11 steps) on 16 vCPUs (AMD EPYC), summing to 11 min.", "r²SCAN+U single point with band energies, 4 runs (48 atoms, spin-polarised): from 22 s (12 k-points, bands at 12 k-points) to 2.1 min (64 k-points, bands at 69 k-points) on 16 vCPUs (AMD EPYC), summing to 5.0 min.", "r²SCAN+U+SOC single point with band energies (48 atoms, 12 k-points, bands at 12 k-points): 67 s on 16 vCPUs (AMD EPYC).", "Together these used 9.4 vCPU-hours."]}}